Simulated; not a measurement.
{"formula": "SrAgAs", "space_group": "P2_1/m", "property": "relaxed structure and formation energy", "method": {"name": "r²SCAN", "program": "dft", "known_error": "On compounds other than oxides and halides in our tests, it missed measured formation enthalpies by 0.06 eV per atom and volumes by 1.6% on average. Its competing phases and elements may have used any of our builds. Put on one zero, their energies agreed within 0.13 meV per atom in nine of ten, but about one magnetic run in fifty ended in another state."}, "notes": ["A learned potential took the relaxation's first steps, and DFT finished it. No distortion of lower symmetry was looked for, except any that an order of spins or orbitals brings, so the crystal may be unstable against one.", "The hull is built from a list of measured and predicted phases of these elements, in the same method. Most of those were relaxed by a learned potential and then loosely by DFT, which in a few left the potential's cell as it was.", "In our tests the cohesive energies of 22 transition metals missed by 0.4 eV per atom on average, and a compound carries its elements' errors in proportion.", "A label such as Sr1 counts that element's sites, in the structure's order.", "The formation energy is relative to fcc Sr (ferromagnetic in r²SCAN, unlike the real metal; the moments lower that metal by about 8 meV per Sr atom), fcc Ag and black As (not its usual form)."], "caution": "Some of these results are doubtful; see the notes after them.", "values": {"formation_energy_eV_per_atom": -0.874, "energy_above_hull_meV_per_atom": 49, "cohesive_energy_eV_per_atom": 3.39, "band_gap_eV": 0.0, "states_at_fermi_level_per_eV_per_atom": 0.001, "unenhanced_sommerfeld_coefficient_mJ_per_K2_per_mol_of_atoms": 0.003, "density_g_per_cm3": 6.28, "volume_Å3_per_atom": 23.85, "magnetic_order": "none", "dimensions_of_bonding": 3, "is_polar": false, "nearest_neighbours_Å": {"Ag–As": 2.76, "Sr–As": 3.11}, "neighbours": {"Sr1": "5 As (1 at 3.16 and 4 at 3.18 Å) and 5 Ag (2 at 3.37, 1 at 3.48 and 2 at 3.49 Å)", "Sr2": "5 As (2 at 3.15, 1 at 3.18 and 2 at 3.20 Å) and 6 Ag (1 at 3.34, 2 at 3.36 and 3 at 3.63 Å)", "Sr3": "5 As (1 at 3.11, 2 at 3.19 and 2 at 3.20 Å) and 7 Ag (3 at 3.28, 2 at 3.49 and 2 at 3.53 Å) [1 more As at 3.99 Å]", "Ag1": "4 As (2 at 2.80, 1 at 2.92 and 1 at 2.93 Å), 1 Ag at 3.05 Å and 7 Sr (2 at 3.37, 2 at 3.53 and 3 at 3.63 Å) [AgAs₄ tetrahedron, angles 96 to 115°]", "Ag2": "4 As (1 at 2.82 and 3 at 2.90 Å), 3 Ag (1 at 3.05 and 2 at 3.20 Å) and 5 Sr (1 at 3.34, 2 at 3.36 and 2 at 3.49 Å) [AgAs₄ tetrahedron, angles 98 to 116°]", "Ag3": "4 As (2 at 2.76, 1 at 2.80 and 1 at 2.93 Å), 6 Sr (3 at 3.28, 1 at 3.48 and 2 at 3.49 Å) and 2 Ag at 3.40 Å [AgAs₄ tetrahedron, angles 101 to 117°]", "As1": "4 Ag (2 at 2.76, 1 at 2.92 and 1 at 2.93 Å) and 5 Sr (1 at 3.16, 2 at 3.18 and 2 at 3.20 Å)", "As2": "5 Ag (2 at 2.80 and 3 at 2.90 Å) and 4 Sr (1 at 3.11, 1 at 3.18 and 2 at 3.20 Å)", "As3": "3 Ag (1 at 2.80, 1 at 2.82 and 1 at 2.93 Å) and 6 Sr (2 at 3.15, 2 at 3.18 and 2 at 3.19 Å) [AsAg₃Sr₆ tricapped trigonal prism]"}, "shortest_distances_of_other_pairs_Å": {"Sr–Sr": 3.88}, "lowest_mixture_of_other_formulas": [{"formula": "SrAs", "space_group": "P-62m", "share_of_atoms": 0.667, "formation_energy_eV_per_atom": -1.291, "structure_is_from": "the Materials Project"}, {"formula": "Ag", "share_of_atoms": 0.333}], "energy_above_that_mixture_meV_per_atom": -13}, "measured": ["Measured on SrAgAs (P63/mmc): volume 24.55 Å³/atom (diffraction)."], "structure": {"cell": {"a": 7.509, "b": 4.486, "c": 12.744, "beta": 90.33}, "sites": [["Sr", "2e", 0.0198, 0.25, 0.1256], ["Sr", "2e", 0.1626, 0.25, 0.4209], ["Sr", "2e", 0.5204, 0.25, 0.2014], ["Ag", "2e", 0.1519, 0.25, 0.7059], ["Ag", "2e", 0.5052, 0.25, 0.5895], ["Ag", "2e", 0.6535, 0.25, 0.9567], ["As", "2e", 0.2671, 0.25, 0.9254], ["As", "2e", 0.7397, 0.25, 0.4091], ["As", "2e", 0.7693, 0.25, 0.7479]], "relaxed_in": "r²SCAN", "before_relaxation": {"source": "a calculated one from the Alexandria database", "space_group": "P2_1/m", "cell": {"a": 7.545, "b": 4.512, "c": 12.858, "beta": 90.38}, "sites": [["Sr", "2e", 0.0218, 0.25, 0.1248], ["Sr", "2e", 0.1625, 0.25, 0.4204], ["Sr", "2e", 0.5226, 0.25, 0.203], ["Ag", "2e", 0.1489, 0.25, 0.7056], ["Ag", "2e", 0.5049, 0.25, 0.5901], ["Ag", "2e", 0.6498, 0.25, 0.9572], ["As", "2e", 0.266, 0.25, 0.9242], ["As", "2e", 0.74, 0.25, 0.4104], ["As", "2e", 0.7688, 0.25, 0.7486]]}}, "notes_on_the_results": {"notes": ["The states at the Fermi level are averaged over about 0.1 eV. The mesh of k-points doesn't resolve so few, so they and the Sommerfeld coefficient are only rough.", "Through its 5 As, Sr1 shares edges with 7 Sr and 5 Ag, and corners with 8 Sr (Sr–As–Sr 135 to 140°) and 8 Ag. Through its 5 As, Sr2 shares edges with 6 Sr and 6 Ag, and corners with 7 Sr (Sr–As–Sr 124 to 140°) and 9 Ag. Through its 5 As, Sr3 shares edges with 5 Sr and 7 Ag, and corners with 11 Sr (Sr–As–Sr 124 to 139°) and 5 Ag. Through its 4 As, Ag1 shares edges with 7 Sr and 1 Ag, and corners with 5 Sr and 11 Ag (Ag–As–Ag 106 to 144°). Through its 4 As, Ag2 shares edges with 5 Sr and 3 Ag, and corners with 8 Sr and 8 Ag (Ag–As–Ag 101 to 144°). Through its 4 As, Ag3 shares edges with 6 Sr and 2 Ag, and corners with 9 Sr and 7 Ag (Ag–As–Ag 109 to 126°).", "The crystal lies 49 meV per atom above another structure of this formula, a measured one (COD 7209311) in space group P6_3/mmc. That structure has a formation energy of −0.923 eV per atom and 24.9 Å³ per atom, and is listed with 6 atoms in its primitive cell. On its own mesh of k-points, that structure's gap is 0.1 eV in r²SCAN (a full calculation, which looks between those k-points, may find it up to 1 eV narrower, or closed).", "No moments survive from a start with parallel spins.", "Any gap is under 0.05 eV, as the valence and conduction bands touch or nearly do. They are at most 0.01 eV apart.", "Its bands, in r²SCAN, touch or overlap only slightly, and that functional can close a real gap."]}, "run_times": {"relaxation_and_ground_state": ["The learned potential PET-MAD, first guess at the structure, which DFT may not use (18 atoms): 14 s on 4 vCPUs (Intel Xeon).", "r²SCAN single point, 3 runs (18 atoms): from 13 s (30 k-points, light settings) to 39 s (24 k-points, spin-polarised) on 4 vCPUs (Intel Xeon), summing to 86 s.", "r²SCAN single point, 2 runs (18 atoms): 15 s (96 k-points) and 19 s (100 k-points) on 16 vCPUs (Intel Xeon).", "r²SCAN relaxation (18 atoms, 48 k-points, 4 steps): 16 s on 16 vCPUs (Intel Xeon).", "r²SCAN single point with band energies, 4 runs (18 atoms, 60 k-points): from 15 s (bands at 20 k-points) to 53 s (bands at 116 k-points) on 16 vCPUs (Intel Xeon), summing to 1.8 min.", "Together these used 49 vCPU-minutes."]}}